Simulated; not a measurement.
{"formula": "Na3Cr3SiS8", "space_group": "R-3m", "property": "altermagnetism and spin splitting", "method": {"name": "r²SCAN", "program": "dft", "known_error": "Its classing of a given order agreed with a second analysis for all 137 antiferromagnets in our tests, so it is as sure as the calculated order and structure."}, "notes": ["These values belong to the calculated collinear order, which may well not be the real one, and another order would have others.", "The remaining notes are on the crystal's structure and ground state.", "r²SCAN can choose the wrong magnetic order, or give one to a crystal that really has none."], "caution": "The crystal's structure or ground state is in some doubt; see the notes after the results.", "values": {"is_altermagnet": false, "largest_spin_moment_within_a_sphere_μB": 2.74}, "structure": {"cell": {"a": 6.984, "c": 19.878}, "sites": [["Na", "9d", 0.5, 0, 0.5], ["Cr", "9e", 0.5, 0, 0], ["Si", "3a", 0, 0, 0], ["S", "6c", 0, 0, 0.2666], ["S", "18h", 0.1609, 0.8391, 0.0646]], "relaxed_in": "r²SCAN", "starting_structure": "a calculated one from the Alexandria database"}, "ground_state": {"method": "r²SCAN", "program": "dft", "energy_above_hull_meV_per_atom": 13, "magnetic_order": "antiferromagnetic"}, "notes_on_the_results": {"notes": ["In the calculated order, spins are opposed in 1/3 of the Cr–Cr pairs at 3.49 Å. The real crystal's pattern can be another.", "It isn't an altermagnet, since a translation takes one spin's atoms to the other's, which makes the two spins' bands the same at every k-point. None of the orders that were searched is one.", "The remaining notes are on the crystal's structure and ground state.", "In its magnetic order, a distortion strains the crystal by up to 0.3% and shifts atoms by up to 0.03 Å, which is averaged out in the structure that is given.", "Without a U, the gap in r²SCAN of a compound with moments on an open d shell can be several times too narrow."]}}